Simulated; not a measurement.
{"formula": "Y2Ge3", "space_group": "Immm", "property": "phonon-limited electrical resistivity", "method": {"name": "An attempt at harmonic phonons and their coupling to the electrons by linear response in r²SCAN, without spin–orbit coupling", "program": "dft", "known_error": "In our tests, several metals that have been made had an imaginary phonon in PBEsol, and of the 48 that didn't, three had one in r²SCAN."}, "structure": {"cell": {"a": 4.062, "b": 6.418, "c": 8.362}, "sites": [["Y", "4i", 0, 0, 0.2732], ["Ge", "2b", 0, 0.5, 0.5], ["Ge", "4g", 0, 0.3022, 0]], "relaxed_in": "r²SCAN", "starting_structure": "a calculated one from the Alexandria database"}, "values": {"resistivity_300K_microohm_cm": null}, "ground_state": {"method": "r²SCAN", "program": "dft", "energy_above_hull_meV_per_atom": 25, "magnetic_order": "none"}, "notes_on_the_results": {"notes": ["No value is given. In r²SCAN it has an imaginary harmonic phonon, of 4.7i meV at q = (0.5, 0.5, 0) in the reciprocal axes of the cell that is given. The crystal may distort, or be held by its atoms' own motion, or the functional may be wrong. A mode this small can also come from too few k-points. In that phonon, Ge has 99% of the atoms' mean square displacement. That displacement is 92% along b. Of the mean square motion between Ge and its nearest neighbours (Y and Ge), 16% is along the bonds and the rest across them.", "The remaining notes are on the crystal's structure and ground state.", "The crystal lies 25 meV per atom above another structure of this formula, one from our own calculations in space group Fmmm."]}, "run_times": {"this_property": ["r²SCAN single point, 2 runs (5 atoms): 4 s (96 k-points) and 17 s (768 k-points) on 4 vCPUs.", "r²SCAN relaxation (5 atoms, 360 k-points, 4 steps): 20 s on 4 vCPUs (Intel Xeon).", "r²SCAN DFPT electron–phonon coupling with its ground state, Boltzmann resistivity and Eliashberg equations, stopped early after an imaginary phonon (5 atoms, 432 k-points, 16-point q-mesh): 67 s on 60 vCPUs (AMD EPYC).", "Together these used 70 vCPU-minutes."]}}